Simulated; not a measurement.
{"formula": "Y2TiTe4", "space_group": "C2/m", "property": "electric field gradients and quadrupole couplings", "method": {"name": "r²SCAN+rVV10", "program": "dft", "known_error": "In our tests on 74 crystals, none a known magnet or with a U, 83 quadrupole couplings lay typically 10% from the measured ones, but small ones can be far off, and in four salts with nearly degenerate d orbitals Fe's Mössbauer splittings were mostly 1.6 to 3 times too large."}, "notes": ["The gradients are for atoms at rest. Vzz is the tensor's principal value of largest size. A coupling is the size of eQVzz/h, for the isotope's tabulated quadrupole moment Q (Stone, IAEA, INDC(NDS)-0833, 2021). A site's number counts its element's sites in the structure's order.", "Spin–orbit coupling is left out, which can move the gradients at and beside Te. In our tests it moved some heavy elements' by next to nothing, and Bi's in Bi₂Se₃ by over half.", "The gradients are those of the magnetic state, whose order, uneven filling of the orbitals or slight distortion can give a site a gradient or an asymmetry that the structure's symmetry forbids. Where it makes a site's atoms differ, the largest is given. An NQR line leaves out the hyperfine field of that order, which would split it.", "The remaining notes are on the crystal's structure and ground state.", "Without a U, the gap in r²SCAN+rVV10 of a compound with moments on an open d shell can be several times too narrow.", "r²SCAN+rVV10 can choose the wrong magnetic order, or give one to a crystal that really has none."], "structure": {"cell": {"a": 15.408, "b": 4.256, "c": 7.493, "beta": 118.7}, "sites": [["Y", "4i", 0.2577, 0, 0.2715], ["Ti", "2a", 0, 0, 0], ["Te", "4i", 0.111, 0, 0.4365], ["Te", "4i", 0.3789, 0, 0.0378]], "relaxed_in": "r²SCAN+rVV10", "starting_structure": "a calculated one from the Alexandria database"}, "values": {"sites": {"Y": {"Vzz_1e21_V_per_m2": -2.27, "asymmetry": 0.14}, "Ti": {"Vzz_1e21_V_per_m2": -4.26, "asymmetry": 0.11, "Vzz_axis": "at 81° to its shortest bond (to Te)", "isotope": "49Ti", "quadrupole_coupling_size_MHz": 25.4, "highest_NQR_line_MHz": 5.44}, "Te1": {"Vzz_1e21_V_per_m2": 7.16, "asymmetry": 0.64}, "Te2": {"Vzz_1e21_V_per_m2": -7.89, "asymmetry": 0.31}}}, "ground_state": {"method": "r²SCAN+rVV10", "program": "dft", "energy_above_hull_meV_per_atom": 36, "magnetic_order": "antiferromagnetic"}, "run_times": {"this_property": ["r²SCAN+rVV10 single point with electric field gradients (14 atoms, 100 k-points, spin-polarised): 61 s on 16 vCPUs (AMD EPYC)."]}}